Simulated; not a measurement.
{"formula": "KMgF3", "space_group": "Pm-3m", "property": "the elastic constants, and the bulk, shear and Young's moduli", "method": {"name": "small strains, starting from the crystal as relaxed in AM05", "program": "VASP 6.6.1", "run_in": "AM05", "as_run": ["VASP strained the relaxed crystal, in AM05."], "in_general": "The cell is strained slightly along each independent direction, its atoms are relaxed, and the elastic constants are read from the stresses, in the ground state's own method and magnetic order. The moduli are Hill's means for a dense polycrystal at 0 K. They say how a perfect crystal gives at first, and nothing of when it yields or breaks. Our DFT code, VASP or ABINIT gives the forces and stresses, and our own scripts fit the constants to them. Outside our DFT code they also relax the atoms, and they correct VASP's stress for its cutoff."}, "notes": ["VASP strained the relaxed crystal, in AM05."], "values": {"bulk_modulus_in_GPa": 67, "shear_modulus_in_GPa": 44, "Young's_modulus_in_GPa": 109}, "structure": {"cell": {"a": 4.019}, "sites": [["K", "1a", 0, 0, 0], ["Mg", "1b", 0.5, 0.5, 0.5], ["F", "3c", 0, 0.5, 0.5]], "relaxed_in": "AM05", "starting_structure": "a measured one from the Crystallography Open Database"}, "notes_on_the_results": {"notes": ["Elastic constants in GPa (atoms relaxed under strains of about 1%): C₁₁ = 126, C₁₂ = 37.7, C₄₄ = 44.2.", "A polycrystal, by Hill's mean: bulk modulus 67.2 GPa, shear modulus 44.2 GPa, Young's modulus 109 GPa, Poisson's ratio 0.23."]}, "run_times": {"this_calculation": ["The learned potential PET-OMat, finite-difference Hessian to precondition DFT's relaxation, 2 runs (5 atoms): 1 s each on 4 vCPUs (Intel Xeon).", "VASP, AM05 relaxation in a fixed cell for the elastic constants, 2 runs (5 atoms, 7×7×7 k-mesh, 1 step): 23 to 39 s each on 16 vCPUs.", "Together these used 17 vCPU-minutes."]}}